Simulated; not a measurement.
{"formula": "Cs3PO4", "space_group": "Pnma", "property": "band gap", "method": {"name": "HSE06, without phonons or spin–orbit coupling, but for the values that name the coupling", "program": "dft"}, "values": {"band_gap_eV": 5.19, "gap_type": "direct", "valence_top_at": "Γ", "conduction_bottom_at": "Γ", "least_direct_gap_eV": 5.19, "band_gap_with_spin_orbit_eV": 5.19}, "structure": {"cell": {"a": 12.239, "b": 8.933, "c": 6.478}, "sites": [["Cs", "4c", 0.0762, 0.25, 0.1404], ["Cs", "8d", 0.1452, 0.0081, 0.6824], ["P", "4c", 0.3877, 0.25, 0.7737], ["O", "4c", 0.2781, 0.25, 0.8956], ["O", "4c", 0.4837, 0.25, 0.9319], ["O", "8d", 0.1053, 0.6069, 0.1382]], "relaxed_in": "r²SCAN", "starting_structure": "a calculated one from the Materials Project"}, "ground_state": {"method": "r²SCAN", "program": "dft", "energy_above_hull_meV_per_atom": 0, "band_gap_eV": 4.26, "magnetic_order": "none"}, "notes_on_the_results": {"notes": ["Spin–orbit coupling doesn't change the gap in r²SCAN on this structure, and so is taken not to change HSE06's."], "on_the_method": {"known_error": "In our tests on crystals other than halides to which it gave 4 to 6 eV, HSE06 missed 14 measured band gaps by 0.4 eV on average, nearly always too narrow, and 28 edges of absorption by as much, either way."}}, "run_times": {"this_property": ["HSE06 single point with band energies (32 atoms, 12 k-points, bands at 6 k-points): 36 s on 32 vCPUs (AMD EPYC).", "r²SCAN+SOC single point with band energies (32 atoms, 18 k-points, with a search for the band edges over many further k-points): 40 s on 16 vCPUs (AMD EPYC).", "Together these used 30 vCPU-minutes.", "Of these, the runs added for a study of the band edges with spin–orbit coupling (methods run: r²SCAN+SOC) used 11 vCPU-minutes.", "A calculation may also rest on runs that weren't added for it."]}}